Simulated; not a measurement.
{"formula": "LaAuGa", "space_group": "P-6m2", "property": "electric field gradients and quadrupole couplings", "method": {"name": "r²SCAN", "program": "dft", "known_error": "These runs use's own PAW data, which differ from the ground state's."}, "notes": ["The gradients are for atoms at rest. Vzz is the tensor's principal value of largest size. A coupling is the size of eQVzz/h, for the isotope's tabulated quadrupole moment Q (Stone, IAEA, INDC(NDS)-0833, 2021). A site's number counts its element's sites in the structure's order.", "Spin–orbit coupling is left out, which can move the gradients at and beside Au. In our tests it moved some heavy elements' by next to nothing, and Bi's in Bi₂Se₃ by over half."], "caution": "Some of these results are doubtful; see the notes after them.", "structure": {"cell": {"a": 4.631, "c": 7.631}, "sites": [["La", "1a", 0, 0, 0], ["La", "1b", 0, 0, 0.5], ["Au", "2h", "1/3", "2/3", 0.2436], ["Ga", "2i", "2/3", "1/3", 0.2773]], "relaxed_in": "r²SCAN", "starting_structure": "a calculated one from the Alexandria database"}, "values": {"sites": {"La1": {"Vzz_1e21_V_per_m2": -4.9, "asymmetry": 0.0, "isotope": "139La", "quadrupole_coupling_size_MHz": 24.4, "highest_NQR_line_MHz": 5.23}, "La2": {"Vzz_1e21_V_per_m2": 3.67, "asymmetry": 0.0, "isotope": "139La", "quadrupole_coupling_size_MHz": 18.3, "highest_NQR_line_MHz": 3.91}, "Au": {"Vzz_1e21_V_per_m2": 53.3, "asymmetry": 0.0, "Vzz_axis": "along c", "isotope": "197Au", "quadrupole_coupling_size_MHz": 705, "highest_NQR_line_MHz": 353}, "Ga": {"Vzz_1e21_V_per_m2": 7.78, "asymmetry": 0.0, "isotope": "69Ga", "quadrupole_coupling_size_MHz": 32.2, "highest_NQR_line_MHz": 16.1}}}, "ground_state": {"method": "r²SCAN", "program": "dft", "energy_above_hull_meV_per_atom": 22, "magnetic_order": "none"}, "notes_on_the_results": {"notes": ["By Löwdin's projections in the DFT code, Au's d orbitals hold 9.55 electrons, and dxy + dx²−y² − (dxz + dyz)/2 − dz² is −0.06, with z along the axis of Vzz. These counts move charge from anions to cations, so they compare only between sites with like neighbours, and to about 0.03 electron. A positive imbalance makes Vzz more positive, but uneven p orbitals, which aren't counted, often outweigh it.", "The gradient at Au is less sure than the known error says. Those of linear gold(I) were 11 to 38% too small, and those of square-planar gold(III) up to 1.9 mm/s off, most of all where the measured one is near zero.", "At La1, La2 and Ga, a coarser mesh of k-points may change the gradient by up to a quarter, or by 0.04 × 10²¹ V/m² where it is small.", "The remaining notes are on the crystal's structure and ground state.", "The crystal lies 22 meV per atom above another structure of this formula, one from Alexandria in space group Imm2."]}, "run_times": {"this_property": ["r²SCAN single point with electric field gradients (6 atoms, 3,300 k-points): 61 s on 4 vCPUs (Intel Xeon).", "r²SCAN single point with electric field gradients on a coarser k-mesh as a check (6 atoms, 1,764 k-points): 49 s on 4 vCPUs (Intel Xeon).", "r²SCAN single point (6 atoms, 847 k-points): 25 s on 4 vCPUs (Intel Xeon).", "Together these used 9.0 vCPU-minutes."]}}